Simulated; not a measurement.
{"material": "monolayer HfS₂ on Cr(110)", "family": "contacts to monolayer semiconductors", "design": {"channel": "HfS2", "contact": "Cr", "face": null}, "system": "monolayer HfS₂ on Cr(110)", "channel": "HfS₂", "contact": "Cr", "contact_structure": "bcc", "contact_face": "(110)", "method": "One unstrained sheet on a slab of the contact, relaxed in r²SCAN+rVV10 by our DFT code, with 0.1 eV of Gaussian smearing, from a structure that the learned potential PET-MAD had chosen and relaxed. The free sheet's HSE06 band edges, with spin–orbit shifts from r²SCAN in VASP, are placed by the electrostatic potential at the sheet's innermost atoms. The values are the cells' weighted mean.", "check_against_measurements": {"summary": "Against published spectra of 18 monolayers on clean conductors (such as those of Bruix et al.), hole barriers were 0.20 eV off (root mean square, and 0.64 at worst), and the change from one channel to another 0.13 eV off, while three monolayer transistors' electron barriers (Xing et al. and Liu et al.) were 0.16 to 0.63 eV under the calculated ones. The change from one contact to another is much less sure: in those spectra it was 0.23 eV off, no better than predicting no change (0.20), and in devices, mostly of thicker flakes that were calculated as one sheet, it was 0.34 eV off against 0.42, a gain that rests on one laboratory's series, with only 5 of 14 large calculated changes measured at half their size or more. One more measured contact gave no result, as its relaxation didn't settle. A later comparison, with one spectrum each of MoSSe, WSSe, PtTe₂, phosphorene, arsenene and PbI₂ (such as that of Sakano et al.), was worse: their hole barriers were 0.38 eV off (0.73 for phosphorene), and a change of channel 0.41 eV, against 0.73 for predicting none. Beyond those, only the dichalcogenides of Mo and W, PtSe₂, InSe and GaSe were compared. The other properties, the metallic compounds and most of the other contacts weren't.", "properties": {"electron barrier": {"bar": "missed, with an error of 0.23 eV in a change of contact in spectra, against 0.20 for predicting no change, though it met the bar in devices and, over all the spectra, for a change of channel", "least_change_taken_as_resolved": "0.45 eV"}, "hole barrier": {"bar": "missed, with an error of 0.23 eV in a change of contact in spectra, against 0.20 for predicting no change, though it met the bar in devices and, over all the spectra, for a change of channel", "least_change_taken_as_resolved": "0.45 eV"}}, "failed": {"a barrier's change between two contacts, against spectra": "an error in a change of 0.23 eV, against a bar of 0.40 and 0.20 for predicting no change, though it beat that against devices"}}, "limits": "This is an ideal, clean and static contact to an undoped sheet, unlike a metal that is evaporated straight onto one. The free sheet's edges are moved rigidly, which leaves out the contact's screening of the gap and the mixing of their states. Barriers read from transistors can be far lower. Only pure Fe, Co and Ni have spin, and no charge density wave is looked for, though a contact's free top layer can relax into one. The sheet can shift one thin slab's work function by up to about 0.3 eV.", "caution": "Some of these results are doubtful; see the notes after them.", "definitions": "The electron barrier is the sheet's conduction edge less the Fermi level, and the hole barrier the Fermi level less its valence edge. The spacing is between the two facing planes of atoms. The work of separation parts the two without letting either relax.", "free_sheet": {"structure": "1T", "lattice_A": [3.633, 3.633], "ionisation_energy_eV": 6.946, "electron_affinity_eV": 4.893}, "values": {"electron_barrier_eV": 0.464, "hole_barrier_eV": 1.589, "work_function_of_slab_underside_eV": 4.968, "vacuum_level_change_on_adding_sheet_eV": 0.081, "rigid_work_of_separation_J_per_m2": 2.291, "spacing_between_outer_planes_A": 1.882}, "cells": [{"contact_thickness": "5 planes", "contact_strains": [0.035, -0.0199], "area_A2": 45.73, "weight": 0.5, "values": {"electron_barrier_eV": 0.48, "hole_barrier_eV": 1.573, "work_function_of_slab_underside_eV": 4.953, "vacuum_level_change_on_adding_sheet_eV": 0.129, "rigid_work_of_separation_J_per_m2": 2.258, "spacing_between_outer_planes_A": 1.894}, "largest_force_eV_per_A": 0.037, "structure_from_learned_potential": {"cell_A": [[0.0, 6.293, 0.0], [-7.266, 0.0, 0.0], [0.0, 0.0, 26.72]], "symbols": ["Hf", "S", "S", "Hf", "S", "S", "Hf", "S", "S", "Hf", "S", "S", "Cr", "Cr", "Cr", "Cr", "Cr", "Cr", "Cr", "Cr", "Cr", "Cr", "Cr", "Cr", "Cr", "Cr", "Cr", "Cr", "Cr", "Cr", "Cr", "Cr", "Cr", "Cr", "Cr", "Cr", "Cr", "Cr", "Cr", "Cr", "Cr", "Cr", "Cr", "Cr", "Cr", "Cr", "Cr", "Cr", "Cr", "Cr", "Cr", "Cr"], "positions_A": [[-6.386, 2.335, 18.449], [-6.568, 4.564, 19.526], [-4.779, 3.484, 16.739], [-8.23, 5.459, 17.629], [-8.322, 7.451, 19.402], [-6.172, 6.719, 16.655], [-2.835, 2.416, 18.078], [-2.648, 4.504, 19.42], [-0.811, 3.038, 16.708], [-4.628, 5.51, 18.318], [-4.506, 7.613, 19.72], [-3.002, 6.623, 16.643], [-0.038, -0.042, 14.784], [-0.914, 4.048, 14.772], [-1.852, 1.635, 15.003], [-2.677, 5.442, 14.762], [-3.604, 3.161, 14.809], [-4.555, 0.747, 14.799], [-5.442, 4.746, 14.834], [-6.322, 2.283, 14.97], [-5.904, 0.393, 12.894], [-6.812, 4.326, 12.894], [-0.454, 1.966, 12.894], [-1.362, 5.9, 12.894], [-2.271, 3.54, 12.894], [-3.179, 1.18, 12.894], [-4.087, 5.113, 12.894], [-4.996, 2.753, 12.894], [-4.542, 0.787, 10.886], [-5.45, 4.72, 10.886], [-6.358, 2.36, 10.886], [0.0, 0.0, 10.886], [-0.908, 3.933, 10.886], [-1.817, 1.573, 10.886], [-2.725, 5.506, 10.886], [-3.633, 3.146, 10.886], [-3.179, 1.18, 8.887], [-4.087, 5.113, 8.887], [-4.996, 2.753, 8.887], [-5.904, 0.393, 8.887], [-6.812, 4.326, 8.887], [-0.454, 1.966, 8.887], [-1.362, 5.9, 8.887], [-2.271, 3.54, 8.887], [-1.817, 1.573, 7.0], [-2.725, 5.506, 7.0], [-3.633, 3.146, 7.0], [-4.542, 0.787, 7.0], [-5.45, 4.72, 7.0], [-6.358, 2.36, 7.0], [0.0, 0.0, 7.0], [-0.908, 3.933, 7.0]]}, "structure_after_dft": {"cell_A": [[0.0, 6.293, 0.0], [-7.266, 0.0, 0.0], [0.0, 0.0, 26.72]], "symbols": ["Hf", "S", "S", "Hf", "S", "S", "Hf", "S", "S", "Hf", "S", "S", "Cr", "Cr", "Cr", "Cr", "Cr", "Cr", "Cr", "Cr", "Cr", "Cr", "Cr", "Cr", "Cr", "Cr", "Cr", "Cr", "Cr", "Cr", "Cr", "Cr", "Cr", "Cr", "Cr", "Cr", "Cr", "Cr", "Cr", "Cr", "Cr", "Cr", "Cr", "Cr", "Cr", "Cr", "Cr", "Cr", "Cr", "Cr", "Cr", "Cr"], "positions_A": [[-6.348, 2.567, 18.563], [-6.397, 4.832, 19.525], [-4.749, 3.565, 16.785], [-8.189, 5.66, 17.731], [-8.258, 7.652, 19.501], [-6.2, 6.946, 16.646], [-2.721, 2.598, 18.074], [-2.619, 4.697, 19.411], [-0.666, 3.315, 16.837], [-4.476, 5.719, 18.113], [-4.411, 7.765, 19.656], [-2.871, 6.88, 16.578], [-0.004, -0.012, 14.787], [-0.895, 3.992, 14.778], [-1.851, 1.606, 14.835], [-2.692, 5.456, 14.812], [-3.628, 3.156, 14.813], [-4.573, 0.715, 14.825], [-5.413, 4.723, 14.815], [-6.342, 2.347, 14.874], [-5.904, 0.393, 12.883], [-6.812, 4.326, 12.883], [-0.454, 1.966, 12.883], [-1.362, 5.9, 12.883], [-2.271, 3.54, 12.883], [-3.179, 1.18, 12.883], [-4.087, 5.113, 12.883], [-4.996, 2.753, 12.883], [-4.542, 0.787, 10.897], [-5.45, 4.72, 10.897], [-6.358, 2.36, 10.897], [0.0, 0.0, 10.897], [-0.908, 3.933, 10.897], [-1.817, 1.573, 10.897], [-2.725, 5.506, 10.897], [-3.633, 3.146, 10.897], [-3.179, 1.18, 8.897], [-4.087, 5.113, 8.897], [-4.996, 2.753, 8.897], [-5.904, 0.393, 8.897], [-6.812, 4.326, 8.897], [-0.454, 1.966, 8.897], [-1.362, 5.9, 8.897], [-2.271, 3.54, 8.897], [-1.817, 1.573, 7.003], [-2.725, 5.506, 7.003], [-3.633, 3.146, 7.003], [-4.542, 0.787, 7.003], [-5.45, 4.72, 7.003], [-6.358, 2.36, 7.003], [0.0, 0.0, 7.003], [-0.908, 3.933, 7.003]]}}, {"contact_thickness": "6 planes", "contact_strains": [0.035, -0.0199], "area_A2": 45.73, "weight": 0.5, "values": {"electron_barrier_eV": 0.449, "hole_barrier_eV": 1.605, "work_function_of_slab_underside_eV": 4.982, "vacuum_level_change_on_adding_sheet_eV": 0.033, "rigid_work_of_separation_J_per_m2": 2.324, "spacing_between_outer_planes_A": 1.869}, "largest_force_eV_per_A": 0.031, "structure_from_learned_potential": {"cell_A": [[0.0, 6.293, 0.0], [-7.266, 0.0, 0.0], [0.0, 0.0, 28.716]], "symbols": ["Hf", "S", "S", "Hf", "S", "S", "Hf", "S", "S", "Hf", "S", "S", "Cr", "Cr", "Cr", "Cr", "Cr", "Cr", "Cr", "Cr", "Cr", "Cr", "Cr", "Cr", "Cr", "Cr", "Cr", "Cr", "Cr", "Cr", "Cr", "Cr", "Cr", "Cr", "Cr", "Cr", "Cr", "Cr", "Cr", "Cr", "Cr", "Cr", "Cr", "Cr", "Cr", "Cr", "Cr", "Cr", "Cr", "Cr", "Cr", "Cr", "Cr", "Cr", "Cr", "Cr", "Cr", "Cr", "Cr", "Cr"], "positions_A": [[-8.204, 3.911, 20.446], [-8.383, 6.14, 21.523], [-6.595, 5.059, 18.736], [-10.048, 7.033, 19.628], [-10.139, 9.025, 21.4], [-7.991, 8.294, 18.653], [-4.65, 3.99, 20.076], [-4.465, 6.078, 21.419], [-2.628, 4.613, 18.704], [-6.443, 7.085, 20.315], [-6.324, 9.189, 21.716], [-4.818, 8.198, 18.639], [0.008, 0.025, 16.829], [-0.874, 3.855, 16.968], [-1.854, 1.532, 16.78], [-2.73, 5.621, 16.768], [-3.67, 3.207, 16.998], [-4.494, 0.723, 16.758], [-5.422, 4.733, 16.805], [-6.373, 2.318, 16.796], [-5.904, 0.393, 14.892], [-6.812, 4.326, 14.892], [-0.454, 1.966, 14.892], [-1.362, 5.9, 14.892], [-2.271, 3.54, 14.892], [-3.179, 1.18, 14.892], [-4.087, 5.113, 14.892], [-4.996, 2.753, 14.892], [-4.542, 0.787, 12.883], [-5.45, 4.72, 12.883], [-6.358, 2.36, 12.883], [0.0, 0.0, 12.883], [-0.908, 3.933, 12.883], [-1.817, 1.573, 12.883], [-2.725, 5.506, 12.883], [-3.633, 3.146, 12.883], [-3.179, 1.18, 10.887], [-4.087, 5.113, 10.887], [-4.996, 2.753, 10.887], [-5.904, 0.393, 10.887], [-6.812, 4.326, 10.887], [-0.454, 1.966, 10.887], [-1.362, 5.9, 10.887], [-2.271, 3.54, 10.887], [-1.817, 1.573, 8.885], [-2.725, 5.506, 8.885], [-3.633, 3.146, 8.885], [-4.542, 0.787, 8.885], [-5.45, 4.72, 8.885], [-6.358, 2.36, 8.885], [0.0, 0.0, 8.885], [-0.908, 3.933, 8.885], [-0.454, 1.966, 7.0], [-1.362, 5.9, 7.0], [-2.271, 3.54, 7.0], [-3.179, 1.18, 7.0], [-4.087, 5.113, 7.0], [-4.996, 2.753, 7.0], [-5.904, 0.393, 7.0], [-6.812, 4.326, 7.0]]}, "structure_after_dft": {"cell_A": [[0.0, 6.293, 0.0], [-7.266, 0.0, 0.0], [0.0, 0.0, 28.716]], "symbols": ["Hf", "S", "S", "Hf", "S", "S", "Hf", "S", "S", "Hf", "S", "S", "Cr", "Cr", "Cr", "Cr", "Cr", "Cr", "Cr", "Cr", "Cr", "Cr", "Cr", "Cr", "Cr", "Cr", "Cr", "Cr", "Cr", "Cr", "Cr", "Cr", "Cr", "Cr", "Cr", "Cr", "Cr", "Cr", "Cr", "Cr", "Cr", "Cr", "Cr", "Cr", "Cr", "Cr", "Cr", "Cr", "Cr", "Cr", "Cr", "Cr", "Cr", "Cr", "Cr", "Cr", "Cr", "Cr", "Cr", "Cr"], "positions_A": [[-8.244, 3.966, 20.476], [-8.367, 6.213, 21.515], [-6.629, 5.074, 18.751], [-10.091, 7.09, 19.636], [-10.155, 9.08, 21.447], [-8.037, 8.366, 18.673], [-4.627, 4.024, 20.068], [-4.496, 6.125, 21.394], [-2.608, 4.685, 18.732], [-6.44, 7.156, 20.268], [-6.326, 9.235, 21.695], [-4.81, 8.281, 18.619], [0.03, 0.019, 16.806], [-0.864, 3.887, 16.948], [-1.827, 1.552, 16.779], [-2.724, 5.58, 16.751], [-3.681, 3.199, 16.966], [-4.491, 0.733, 16.77], [-5.437, 4.73, 16.808], [-6.368, 2.313, 16.773], [-5.904, 0.393, 14.876], [-6.812, 4.326, 14.876], [-0.454, 1.966, 14.876], [-1.362, 5.9, 14.876], [-2.271, 3.54, 14.876], [-3.179, 1.18, 14.876], [-4.087, 5.113, 14.876], [-4.996, 2.753, 14.876], [-4.542, 0.787, 12.887], [-5.45, 4.72, 12.887], [-6.358, 2.36, 12.887], [0.0, 0.0, 12.887], [-0.908, 3.933, 12.887], [-1.817, 1.573, 12.887], [-2.725, 5.506, 12.887], [-3.633, 3.146, 12.887], [-3.179, 1.18, 10.9], [-4.087, 5.113, 10.9], [-4.996, 2.753, 10.9], [-5.904, 0.393, 10.9], [-6.812, 4.326, 10.9], [-0.454, 1.966, 10.9], [-1.362, 5.9, 10.9], [-2.271, 3.54, 10.9], [-1.817, 1.573, 8.9], [-2.725, 5.506, 8.9], [-3.633, 3.146, 8.9], [-4.542, 0.787, 8.9], [-5.45, 4.72, 8.9], [-6.358, 2.36, 8.9], [0.0, 0.0, 8.9], [-0.908, 3.933, 8.9], [-0.454, 1.966, 7.001], [-1.362, 5.9, 7.001], [-2.271, 3.54, 7.001], [-3.179, 1.18, 7.001], [-4.087, 5.113, 7.001], [-4.996, 2.753, 7.001], [-5.904, 0.393, 7.001], [-6.812, 4.326, 7.001]]}}], "notes_on_the_results": {"notes": ["the sheet is bound by over 2 J/m², so mixed states probably fill its gap, and the barriers only say where the free sheet's edges would lie"]}, "run_times": ["starting structure from the learned potential PET-MAD, 2 runs (52 to 60 atoms): 41 to 55 s each on 16 vCPUs (AMD EPYC, Intel Xeon).", "r²SCAN+rVV10 relaxation in our DFT code, 2 runs (52 to 60 atoms): 209 to 531 s each on 16 vCPUs (AMD EPYC, Intel Xeon).", "r²SCAN+rVV10 single point in our DFT code, 2 runs (52 to 60 atoms): 122 to 339 s each on 16 vCPUs (AMD EPYC, Intel Xeon).", "r²SCAN+rVV10 single points on the whole and its two parts in our DFT code, 2 runs (52 to 60 atoms): 180 to 244 s each on 16 vCPUs (Intel Xeon)."]}